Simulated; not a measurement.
{"formula": "La2Ti2O7", "space_group": "P2_1", "property": "point defect", "of": {"defect": "Nb on Ti's site", "site": ["Ti", "2a", 0.4168, 0.5491, 0.1741]}, "method": {"name": "r²SCAN supercell at one k-point, searched from several starting structures in PBEsol, relaxed in VASP, given its energies by single points in our DFT code, corrected for its size, and set against HSE06's band edges, with VASP's changes of energy in a larger supercell of 176 atoms", "program": "VASP 6.6.1 for the supercells' structures, with our DFT code for their energies, our DFT code for the band edges and the permittivity, and pydefect 0.10.1 for the correction", "known_error": "Twenty donors' levels were 0.15 eV from measured ones on average, but the seven deeper than 0.1 eV were 0.4 off and the worst 1.4; formation energies were 0.5 eV off for Schottky and Frenkel pairs, nearly all in halides, and a like calculation of neutral oxygen vacancies was 0.8 eV off; those tests had no larger supercell. All those tests but the oxygen vacancies' had VASP's energies for the supercells, and not our DFT code's. The cells weren't relaxed again in our DFT code, which would usually change the energies only slightly."}, "notes": ["Only the nearest neighbours are listed, so longer bonds may be left out. An element's sites are numbered in the order in which the structure lists them. In such a compound of Ti, HSE06's gap may be too wide as well as too narrow, and the levels' depths err with it. The edges' error also passes into the formation energies of charged states, and of those with a shallow or localised carrier.", "The remaining notes are on the crystal's structure and ground state.", "In a wide-gap oxide of Ti, V, Nb, Ta, Mo or W, the gap in r²SCAN is typically 0 to 15% below the measured edge of absorption, by our tests."], "caution": "Some of these results are doubtful; see the notes after them.", "structure": {"cell": {"a": 7.784, "b": 5.564, "c": 13.078, "beta": 98.57}, "sites": [["La", "2a", 0.1474, 0, 0.0819], ["La", "2a", 0.2267, 0.5906, 0.4026], ["La", "2a", 0.2792, 0.0963, 0.6148], ["La", "2a", 0.3505, 0.5429, 0.8894], ["Ti", "2a", 0.0318, 0.5845, 0.6193], ["Ti", "2a", 0.0775, 0.0533, 0.8225], ["Ti", "2a", 0.4168, 0.5491, 0.1741], ["Ti", "2a", 0.4726, 0.0858, 0.379], ["O", "2a", 0.0334, 0.3308, 0.5178], ["O", "2a", 0.0297, 0.8959, 0.686], ["O", "2a", 0.0864, 0.7929, 0.9076], ["O", "2a", 0.1033, 0.3861, 0.7266], ["O", "2a", 0.1216, 0.2734, 0.9303], ["O", "2a", 0.1741, 0.6319, 0.1952], ["O", "2a", 0.2233, 0.0508, 0.3924], ["O", "2a", 0.2733, 0.6612, 0.5932], ["O", "2a", 0.3274, 0.0217, 0.8084], ["O", "2a", 0.3834, 0.2782, 0.1028], ["O", "2a", 0.4033, 0.7633, 0.0611], ["O", "2a", 0.4381, 0.4001, 0.3154], ["O", "2a", 0.476, 0.3302, 0.5197], ["O", "2a", 0.4897, 0.8919, 0.2704]], "relaxed_in": "r²SCAN", "starting_structure": "a measured one from the Crystallography Open Database"}, "values": {"host_band_gap_eV": 4.48, "stable_charges": [1], "further_charges_may_be_stable": true, "transition_levels": [], "formation_energy_with_fermi_level_at_valence_band_top_eV": {"+1": -3.79}, "formation_energy_with_fermi_level_in_mid_gap_eV": -1.54, "growth_for_these_energies": {"favours_the_defect": "most", "chemical_potentials_from_elements_at_0_K_eV": {"Nb": -0.39, "Ti": -2.0}, "in_equilibrium_with": ["solid LaNb₃O₆ from our own calculations", "solid LaNbO₄ from the Materials Project", "solid La₂TiO₅ from the Materials Project"]}}, "ground_state": {"method": "r²SCAN", "program": "our DFT code", "energy_above_hull_meV_per_atom": 0, "magnetic_order": "none"}, "notes_on_the_results": {"notes": ["Charges from +1 to −1 were calculated, in a supercell of 88 atoms whose images lie 9.6 Å apart. There, at one mean-value k-point, away from Γ, VASP relaxed 58 defect structures with PBEsol, and then, with r²SCAN, the best at each charge that the defect held. A relaxation stops, often at its first step in the second functional, once it is predicted to gain under 4 meV more in the first or 8 meV in the second, and that gain is counted. One that runs out of steps may have up to 50 meV left. The size correction (after Kumagai and Oba) uses a static permittivity of 39 to 93 by axis. Each of three sites of Ti had its own search through the charges. The numbers here are for the site Ti3, on which the defect costs least in r²SCAN, to within 0.05 eV, at a charge of 0. Of the four sites that Ti has, only three were calculated.", "Aligned by the mean electrostatic potential, HSE06's valence-band top lies 0.69 eV below r²SCAN's, and its conduction-band bottom 0.50 eV above r²SCAN's, whose gap is 3.30 eV with the supercell's settings. Unless it is said below, a deep level stays put while those edges move, so its depth changes by that edge's shift.", "The formation energies and levels are from single points in our DFT code with r²SCAN, at the same k-point, on the structures that VASP relaxed: the perfect cell's and the defect's at charges of +1 and −1, and also as the trapped electron distorts it. The elements' energies are our DFT code's too, as the chemical potentials are. The structures, the spins, the orbitals that decide which states count, the changes in the larger supercell and the relaxation that follows a capture are VASP's. So are r²SCAN's own gap and band edges above, and the energy by which the perfect crystal traps a carrier, which therefore compares only roughly with the energies here. Any other structure's energy is VASP's, plus the two codes' difference at the nearest of those charges.", "With r²SCAN, VASP also relaxed the states that are stable or nearly so in a larger supercell, of 176 atoms whose images lie 13.6 Å apart, and corrected them likewise. That changed their energies by −0.01 eV at +1 and −0.01 eV at 0 with the electron trapped. The results include those changes, while the structures, the relaxation that follows a capture and any other state's energy are the first cell's. Counting from the valence-band top, the first cell alone gave (+1/0) at 4.15 eV. Not all of that is settled.", "It isn't known whether the defect can turn negative.", "At a charge of +1, it has 6 O at 1.86 to 2.25 Å, where Ti had 6 O at 1.77 to 2.31 Å. At a charge of 0 the defect has the localised electron. 64% of its orbital is on one Ti, with 8% on another Ti nearby. The first Ti's 6 bonds to O, of 1.82 to 2.27 Å, change by between −0.01 and +0.09 Å.", "The following capture's numbers are only for information, and aren't settled, since the energy of one of its two charges isn't. At a charge of 0 the defect can capture a hole from the valence-band top, which frees 4.14 eV. The atoms then move, by 1.6 amu^½ Å in mass-weighted distance, and give 0.63 eV to phonons, so the emission peaks at 3.51 eV. Of that relaxation, 0.25 eV is the correction for the cell's size, mostly for the ions' polarisation beyond it. The motion and its forces are only those within the cell. By the forces that set off that motion, the phonons' mean energy is 78 meV, and so the Huang–Rhys factor is 8.1. That makes the band 0.52 eV wide at half its height in the cold, and 0.55 eV at 300 K. The two states' parabolas cross 4.9 eV up, which is the classical barrier to capture without light. Any error in HSE06's gap passes into these energies.", "Where Nb has a partly filled d or f shell, its levels are less sure, since r²SCAN misplaces such a shell. At a charge of −1 the extra electrons spread widely from each of the search's usual starting structures that settled in PBEsol, whose conduction band lies too low. A DX centre isn't ruled out.", "The levels on the other sites are only for information, and are from r²SCAN's energies in the first supercell, counted from HSE06's valence-band top. On Ti4 it costs 0.15 eV more in mid-gap, and has (+1/0) at 3.92 eV. On Ti1 it costs 0.17 eV more in mid-gap, and has (+1/0) at 3.94 eV.", "An electron traps itself beside it by 0.39 eV, and in the perfect crystal by 0.32 eV, both by VASP, so the defect hardly binds it, and the energy and levels at a charge of 0 aren't counted.", "These numbers aren't settled, and are only for information. With the Fermi level at the valence-band top, the formation energy came out at 0.35 eV at a charge of 0. A localised carrier's energy is from an orbital of the distorted cell without it, and moves with its band edge from r²SCAN to HSE06. Counted from the valence-band top, the runs put the level (+1/0) at 4.14 eV.", "O₂ is taken as no richer than at 1000 K and 1 bar, and all else is at 0 K. With the Fermi level less than 3.79 eV above the valence-band top its energy is below zero, so it would form until it had pushed the Fermi level back."]}, "run_times": {"this_property": ["Our DFT code, r²SCAN single point, 5 runs: from 24 s to 3.7 min (both of those: 88 atoms, 1 k-point, charged cell) on 4 vCPUs (Intel Xeon), summing to 6.6 min.", "Our DFT code, HSE06 single point with band energies (44 atoms, 12 k-points, bands at 7 k-points): 14 min on 16 vCPUs (AMD EPYC).", "Our DFT code, r²SCAN single point with band energies, 2 runs (44 atoms, 36 k-points): 53 s (bands at 4 k-points) and 3.6 min (bands at 12 k-points) on 4 vCPUs.", "Our DFT code, r²SCAN DFPT Γ-point phonons, permittivity and Born charges with their ground state (44 atoms, 18 k-points, further k-points of its own for the field's response): 3.8 min on 16 vCPUs (AMD EPYC).", "Our DFT code, r²SCAN DFPT Γ-point phonons with their ground state (44 atoms, 72 k-points): 27 min on 16 vCPUs (AMD EPYC).", "pydefect, finite-size charge corrections, 86 runs: 2 to 7 s each on 4 vCPUs, summing to 3.6 min.", "Its runs, timed or not, include those on the perfect crystal, and any on an element, but not those behind its hull of competing phases."]}}